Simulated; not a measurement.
{"formula": "Ca2AgGa2", "space_group": "C2/m", "property": "plasma frequency and Fermi velocity", "method": {"name": "r²SCAN", "program": "The DFT code and BoltzTraP2 26.3.1", "known_error": "In our tests on 28 metals, its plasma frequencies missed the measured ones by 13% in the median and were mostly too high, most of all in the magnets Fe and FeSn, at 1.7 and 2.6 times the measured."}, "notes": ["BoltzTraP2 interpolated the bands from 1876 irreducible k-points. The sums over the Fermi surface are at 300 K, without spin–orbit coupling. The plasma frequency is Drude's, unscreened. All electrons are taken to have one mean free path λ, which isn't calculated. Correlations that make electrons heavier are left out."], "structure": {"cell": {"a": 10.574, "b": 4.614, "c": 11.011, "beta": 118.17}, "sites": [["Ca", "4i", 0.014, 0, 0.3295], ["Ca", "4i", 0.1934, 0, 0.1099], ["Ag", "4i", 0.2735, 0, 0.6487], ["Ga", "4i", 0.3631, 0, 0.4374], ["Ga", "4i", 0.4883, 0, 0.1079]], "relaxed_in": "r²SCAN", "starting_structure": "a calculated one from the Alexandria database"}, "values": {"plasma_frequency_eV": 2.97, "rms_fermi_velocity_1e5_m_per_s": 3.96, "resistivity_times_mean_free_path_1e-16_ohm_m2": 24.1, "lowest_plasma_frequency_eV": 2.31, "highest_plasma_frequency_eV": 3.6, "resistivity_times_mean_free_path_along_best_axis_1e-16_ohm_m2": 17.2, "resistivity_times_mean_free_path_along_worst_axis_1e-16_ohm_m2": 37.5}, "ground_state": {"method": "r²SCAN", "program": "dft", "energy_above_hull_meV_per_atom": 32, "magnetic_order": "none"}, "notes_on_the_results": {"notes": ["The plasma frequency is 3.60 eV along b, 2.87 along [101] and 2.31 at 3° from [10−1], with a root mean square of 2.97. On their own k-mesh, these sums have 0.51 states per eV and atom at the Fermi level.", "The resistivity times λ is 17.2 × 10⁻¹⁶ Ω m² along b, 25.3 at 8° from [101] and 37.5 at 11° from [10−1], with a harmonic mean of 24.1."]}, "run_times": {"this_property": ["r²SCAN single point with band energies, 8 runs (10 atoms, 240 k-points): from 16 s (bands at 112 k-points) to 28 s (bands at 938 k-points) on 16 vCPUs (AMD EPYC), summing to 3.2 min.", "BoltzTraP2, band interpolation and Boltzmann transport, 4 runs (10 atoms, 7 bands): from 4 s (112 irreducible k-points) to 17 s (1,876 irreducible k-points) on 4 vCPUs (AMD EPYC), summing to 30 s.", "Together these used 54 vCPU-minutes."]}}